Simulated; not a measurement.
{"formula": "Sr3PoSe2", "space_group": "P-3m1", "property": "refractive index and optical absorption", "method": {"name": "r²SCAN+rVV10 by independent particles, moved to HSE06's gap, without excitons, local fields, phonons or spin–orbit coupling", "program": "dft", "known_error": "In our tests on 54 crystals with direct gaps over 1.2 eV, it missed the refractive index measured below the gap by 3% on average, while Abbe numbers were about a quarter too high, and absorption near the edge was often only half the measured."}, "notes": ["If p, d or f levels of Po form a band edge, spin–orbit coupling mixes them, which can shrink the spread between polarisations.", "The onsets share the error of HSE06's gap. We have no test against measurement on compounds of Po or At, and in our tests on 56 of Tl, Pb or Bi, HSE06 without spin–orbit coupling missed the measured gap by 0.5 eV on average, and was usually too wide.", "The remaining notes are on the crystal's structure and ground state.", "Nearly all the compounds of Po from which the hull is built are copies of like elements' compounds, so a missing competing phase is likelier than usual.", "Without spin–orbit coupling, the gap in r²SCAN+rVV10 of a compound of Pb, Bi or Po can be far wider than the real one, as it is in PbTe and Bi₂Te₃.", "With spin–orbit coupling a gap in r²SCAN+rVV10 is usually too narrow, so it needn't be nearer the real one than the gap without."], "caution": "Some of these results are doubtful; see the notes after them.", "structure": {"cell": {"a": 4.539, "c": 11.173}, "sites": [["Sr", "1a", 0, 0, 0], ["Sr", "2d", "1/3", "2/3", 0.3147], ["Po", "1b", 0, 0, 0.5], ["Se", "2d", "1/3", "2/3", 0.8424]], "relaxed_in": "r²SCAN+rVV10", "starting_structure": "a guess, made by putting other elements into another crystal's structure, with its cell estimated from like compounds, by learned potentials and a fit to DFT's volumes"}, "values": {"refractive_index_at_long_wavelengths": 2.32, "electronic_permittivity": 5.4, "refractive_index_at_589_nm": 2.5, "refractive_index_at_589_nm_by_polarisation": {"across c": 2.51, "along c": 2.49}, "birefringence_at_long_wavelengths": 0.003, "birefringence_at_589_nm": 0.015, "abbe_number": null, "onset_of_direct_absorption_at_1_per_μm_eV": 2.68, "onset_above_band_gap_eV": 0.56, "onset_of_direct_absorption_at_10_per_μm_eV": 3.32, "direct_absorption_at_589_nm_per_μm": 0, "efficiency_of_an_ideal_solar_cell_0.5_μm_thick_by_direct_absorption_percent": 6.8}, "ground_state": {"method": "r²SCAN+rVV10", "program": "dft", "energy_above_hull_meV_per_atom": 25, "magnetic_order": "none"}, "notes_on_the_results": {"notes": ["Every transition is moved up by 0.27 eV, which makes the least direct gap 2.67 eV, as in HSE06. The band gap in HSE06 is 2.12 eV, and without phonons nothing is absorbed between the two.", "The transition across r²SCAN+rVV10's least direct gap, at M, is allowed: its Kane energy 2|p|²/m is 1.08 eV, as a mean over polarisations (1.6 across c and 0.00 along c).", "Some polarisation reaches 1 per μm at 2.67 eV, and at 3.19 eV all of them do, a spread of 0.52 eV. By axis, it is first reached at 2.67 eV across c and 3.19 eV along c.", "Up to 10 eV, the mean ε₂, smoothed by 0.1 eV, has a peak of 8.0 at 6.1 eV.", "The mean index rises by 0.1944 from 656 to 486 nm, for an Abbe number of 7.7, which doesn't count, since the crystal absorbs at or near those wavelengths.", "Sunlight (AM1.5G) offers 12.1 mA/cm² above the band gap of 2.12 eV, of which a film 500 nm thick on a mirror, with no reflection at its front, absorbs 4.1 by direct transitions. With only the radiative loss of a perfect absorber with that gap, a film's efficiency would be 6.8%. With so indirect a gap a real film also absorbs with a phonon's help, as silicon does, and could be far more efficient.", "Spin–orbit coupling, which is left out, narrows the least direct gap by 0.71 eV, and may move the onsets by as much. The absorption at 589 nm could then be much stronger. A solar cell's efficiency could be far from this one."]}, "run_times": {"this_property": ["HSE06 single point with band energies (6 atoms, 50 k-points, bands at 1 k-point): 18 s on 16 vCPUs (Intel Xeon).", "r²SCAN+rVV10 single point with independent-particle optics, 2 runs (6 atoms, 72 k-points): 30 s (1 k-point for the optics, 28 empty bands) and 1.9 min (50 empty bands, k·p interpolation between the k-points) on 4 vCPUs.", "Together these used 14 vCPU-minutes."]}}